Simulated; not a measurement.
{"formula": "RuBr2Cl2", "space_group": "Cmmm", "property": "effective masses", "method": {"name": "r²SCAN+rVV10 without spin–orbit coupling or phonons, as the bare bands' conductivity masses, averaged over each edge's carriers at 300 K", "program": "The DFT code and BoltzTraP2 26.3.1", "known_error": "We have no test on magnets, whose masses depend strongly on the functional."}, "notes": ["A carrier's mass is the harmonic mean over directions.", "The distance to the next band is the least at one k-point, among the states within 0.1 eV of the edge.", "The moments are held in their order, which a real crystal may have lost at 300 K. Another order, even of nearly the same energy, can halve or double a heavy mass.", "The remaining notes are on the crystal's structure and ground state.", "Without a U, the gap in r²SCAN+rVV10 of a compound with moments on an open d shell can be several times too narrow.", "r²SCAN+rVV10 can choose the wrong magnetic order, or give one to a crystal that really has none."], "caution": "Some of these results are doubtful; see the notes after them.", "structure": {"cell": {"a": 7.891, "b": 8.569, "c": 3.702}, "sites": [["Ru", "2a", 0, 0, 0], ["Br", "4j", 0, 0.199, 0.5], ["Cl", "4g", 0.2866, 0, 0]], "relaxed_in": "r²SCAN+rVV10", "starting_structure": "a calculated one, made by putting other elements into a structure from the Materials Project or the Crystallography Open Database and relaxing it with the learned potential PET-OMat"}, "values": {"electron_mass_mₑ": 2.2, "electron_masses_by_direction_mₑ": {"along a": 1.5, "along c": 2.1, "along b": 4.5}, "electron_density_of_states_mass_mₑ": 3.5, "effective_density_of_conduction_states_at_300_K_per_cm3": 1.6e+20, "distance_to_the_next_conduction_band_of_its_spin_eV": 0.03, "hole_mass_mₑ": 1.7, "hole_masses_by_direction_mₑ": {"along c": 0.67, "along b": 7.2, "along a": 7.8}, "hole_density_of_states_mass_mₑ": 4.1, "effective_density_of_valence_states_at_300_K_per_cm3": 2.1e+20, "distance_to_the_next_valence_band_of_its_spin_eV": 0.27}, "ground_state": {"method": "r²SCAN+rVV10", "program": "dft", "energy_above_hull_meV_per_atom": 0, "magnetic_order": "antiferromagnetic"}, "notes_on_the_results": {"notes": ["The gap of these bands, 0.68 eV, is well under HSE06's, 1.78, so their edges may be other states than the real ones, or have other shapes.", "The magnetic cell is twice as large as the crystal's primitive cell. That folds the bands, so the next band can be the same one, brought from another wavevector.", "The remaining notes are on the crystal's structure and ground state.", "The ground state leaves out spin–orbit coupling, which is strong on Ru, and can change or remove the moments, and with them the order and any gap."]}, "run_times": {"this_property": ["r²SCAN+rVV10 single point with band energies, 6 runs (10 atoms, 160 k-points, spin-polarised): from 7 s (bands at 1 k-point) to 36 s (bands at 320 k-points) on 16 vCPUs (Intel Xeon), summing to 1.9 min.", "BoltzTraP2, band interpolation and Boltzmann transport (10 atoms, 12 bands, 540 irreducible k-points): 6 s on 4 vCPUs (AMD EPYC).", "Together these used 31 vCPU-minutes."]}}